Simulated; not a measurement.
{"step": "CH3OH* → CH3O* + H*", "covered_by": "dmpd*, 2 in the cell, or 1.2 a nm²", "abbreviations": {"dmpd": "2,4-dimethylpentadienyl, C7H11"}, "face": "Ru(10-15)", "about": "Part of a network of reactions for the thermal atomic layer deposition of Ru on itself. The slab was cut from the crystal at rev-vdW-DF2's lattice (a = 2.711, c = 4.276 Å), and is 7.2 Å thick, with its lowest 50% of atoms held. It has narrow (0001) terraces, between steps of both close-packed sorts. In rev-vdW-DF2's tests of this slab with Cl, CO and an adatom, a finer k-mesh than the energies' moved an energy of adsorption by up to 0.01 eV (0.6%), a wider cell (where the site was the same) by 0.01 eV (0.6%), and more held layers by 0.13 eV (7.0%), where the percentages are of those energies' mean size.", "method": "Plane-wave PAW DFT in our DFT code. rev-vdW-DF2 made the structures and vibrations, from starts that learned potentials proposed, and r²SCAN+rVV10, optB88-vdW and RPBE are single points on those structures. optB88-vdW is close kin to rev-vdW-DF2, so their agreement shows little. RPBE has no dispersion, so it binds large fragments too weakly, to the slab and to each other. A star marks what is adsorbed. Energies are electronic, with no zero-point energy unless they say so. PET-MAD ran with D3 dispersion. The slab is Ru100, with its lowest 50 atoms held, in a cell of 1.69 nm² by 25 Å, with a dipole correction. Its k-mesh is 2×2 shifted for structures and 2×2 shifted for energies, which are extrapolated from a Gaussian smearing of 0.2 eV. Each energy had a search for lower electronic states. rev-vdW-DF2's also tested for a magnet, and the other methods have spin only where it found one. In a bond or a structure the slab's atoms are marked (s) and the layer's (l), and z is from the slab's highest atom under the layer alone. Atoms count as bonded within 1.22 times the sum of their covalent radii plus 0.1 Å, and hollows of different stacking aren't told apart. Wavenumbers are with the slab held still, so by the reduced mass the stretch of a bond to one of its atoms is too low, by up to about half where that atom is much the lighter. The layer is held still too, so the stretch of a heavy atom's bond to one of its light atoms can be several times too low. The layer's copies are spectators, and whatever the equation names is added to them. Every structure has that same count, which stay whole on the slab but are arranged anew, and its energy is taken against the layer alone, as its own search arranged it, which needn't be the lowest way. What is added can squeeze the spectators into the rest of a small cell, which can cost more than on a wide face at this coverage. Only a metal atom that is added, bare or in a complex, may bond to spectators, and not if one of its ligands is their like. Any other bond to one counts as another species, and so as another step. Whether such a layer would form, or last at a process's temperature, isn't tested here. Each reactant and product is at its lowest found, in a cell of its own with the whole layer.", "the_layer_alone_in_rev-vdW-DF2": {"copies_by_their_bonds": {"C to 1 Ru (×3); C to 2 Ru (×2)": 1, "C to 1 Ru (×2); C to 2 Ru (×3)": 1}}, "search": "The learned potential PET-MAD began 18 scans and 40 guesses with the bonds half made, tried tops in 64 further arrangements of the spectators, and refined the lowest. DFT tried 3 of its lowest paths, and a lower one may exist. Moves between sites, of the spectators too, are taken to be faster than the step.", "known_errors": ["Against 15 barriers of small molecules on Ru, Rh, Ir and NiAl, derived from measurements (three are those of functionals that match molecular beams, one of them RPBE), the mean absolute error was 0.41 eV (46% of the mean size) in rev-vdW-DF2, 0.50 (55%) in r²SCAN+rVV10, 0.35 (39%) in optB88-vdW and 0.16 (18%) in RPBE. On average rev-vdW-DF2 put the 7 from the gas 0.56 eV (77%) too low, the 5 splittings on the surface 0.29 eV (31%) too low and the 3 recombinations 0.28 eV (22%) too high. In rev-vdW-DF2, 29 differences between them of over 0.2 eV (0.87 on average) were 58% off, and 86% had the right sign. So rev-vdW-DF2 missed our pass mark (0.2 eV and 25%, with differences under 50% off and 85% right in sign). RPBE met it. Trends between faces are barely tested. No measured case had a halogen, a precursor or a large ligand, or was on Mo or a silicide.", "That check is of clean faces. Among spectators only two values were checked, water's binding among O on Ru and CO's barrier to burning among O on Rh (with 0.44 of a layer, against the measured 0.5), and the mean absolute error was 0.18 eV (20% of the mean size) in rev-vdW-DF2, 0.33 (37%) in r²SCAN+rVV10, 0.18 (21%) in optB88-vdW and 0.27 (30%) in RPBE. These are too few for a pass.", "A lower arrangement may exist. A fragment that is no step's reactant has seldom had such a start.", "Of 161 random states and tops on covered faces, a search twice as long from another seed found one lower by over 0.1 eV for 29 (18%), by 1.12 eV at most, and only a higher one for 25. It found one for 1 of the 2 that had none.", "In 14 random cases with no spin in the narrower cells, VASP's r²SCAN+rVV10 gave the saddles' heights over their two ends within 0.008 eV of this program's on average (1.0% of their mean size), and 0.04 eV at worst."], "outcome": "The top is a saddle that was converged on DFT's forces, with a negative curvature along its mode. DFT relaxations from its two sides gave the structures before and after it. Those could stop at 0.05 eV/Å, so either may be a shelf and no true minimum.", "top_above_the_reactants_eV": {"covered": {"rev-vdW-DF2": 0.43, "r²SCAN+rVV10": 0.47, "optB88-vdW": 0.47, "RPBE": 0.62, "range": "0.19 eV, 38% of their mean size (0.04 eV without RPBE)"}, "clean": {"rev-vdW-DF2": 0.4, "r²SCAN+rVV10": 0.45, "optB88-vdW": 0.46, "RPBE": 0.58}}, "top_above_the_free_molecule_eV": {"covered": {"rev-vdW-DF2": -0.52, "r²SCAN+rVV10": -0.64, "optB88-vdW": -0.51, "RPBE": 0.3, "range": "0.94 eV, 191% of their mean size (0.13 eV without RPBE)", "signs": "differ, but only by RPBE's"}, "clean": {"rev-vdW-DF2": -0.62, "r²SCAN+rVV10": -0.74, "optB88-vdW": -0.58, "RPBE": 0.17}}, "top_above_the_products_eV": {"covered": {"rev-vdW-DF2": 1.19, "r²SCAN+rVV10": 1.31, "optB88-vdW": 1.26, "RPBE": 1.3, "range": "0.12 eV, 9% of their mean size (0.12 eV without RPBE)"}, "clean": {"rev-vdW-DF2": 1.23, "r²SCAN+rVV10": 1.34, "optB88-vdW": 1.29, "RPBE": 1.33}}, "reaction_energy_eV": {"covered": {"rev-vdW-DF2": -0.76, "r²SCAN+rVV10": -0.84, "optB88-vdW": -0.79, "RPBE": -0.68, "range": "0.16 eV, 21% of their mean size (0.08 eV without RPBE)", "signs": "agree"}, "clean": {"rev-vdW-DF2": -0.82, "r²SCAN+rVV10": -0.89, "optB88-vdW": -0.83, "RPBE": -0.75}}, "rise_of_the_top_from_the_clean_face_eV": {"rev-vdW-DF2": 0.1, "r²SCAN+rVV10": 0.1, "optB88-vdW": 0.07, "RPBE": 0.13, "range": "0.06 eV, of values near zero (0.03 eV without RPBE)", "signs": "agree"}, "rates": {"about": "By transition-state theory, at kT/h over the highest in free energy of the top and the two sides, with no tunnelling, diffusion or count of equivalent paths. Where two fragments meet, a constant is per site, and is to be multiplied by both coverages. The adsorbate's atoms vibrate harmonically on a rigid slab, with imaginary modes and those under 50 cm⁻¹ raised to that, which understates the entropy of what is loosely bound. They leave out the layer's own vibrations and the entropy of its arrangements.", "°C": [200, 300, 400], "forward": {"rev-vdW-DF2_zero_point_change_to_the_top_eV": -0.21, "rev-vdW-DF2_prefactor_over_the_top_at_300_°C_per_s": "4.6e+12", "log10_rate_constant_per_s": {"rev-vdW-DF2": [10.3, 10.8, 11.1], "r²SCAN+rVV10": [9.9, 10.4, 10.8], "optB88-vdW": [9.8, 10.4, 10.8], "RPBE": [8.2, 9.1, 9.7], "range": [2.1, 1.7, 1.4], "range_without_RPBE": [0.5, 0.4, 0.3]}}, "backward": {"rev-vdW-DF2_zero_point_change_to_the_top_eV": -0.08, "rev-vdW-DF2_prefactor_over_the_top_at_300_°C_per_s": "1.4e+13", "log10_rate_constant_per_s": {"rev-vdW-DF2": [1.2, 3.4, 4.9], "r²SCAN+rVV10": [0.0, 2.4, 4.0], "optB88-vdW": [0.5, 2.7, 4.4], "RPBE": [0.1, 2.4, 4.1], "range": [1.2, 1.0, 0.9], "range_without_RPBE": [1.2, 1.0, 0.9]}}, "from_the_gas": {"about": "Of an ideal gas that is trapped at every collision, and then either leaves or takes this step, on 15 sites a nm². It assumes a free way to where the path begins, which may be a ready hole in the layer, so the real chance may be orders of magnitude lower.", "collisions_per_site_and_s_at_10_Pa": [14000.0, 13000.0, 12000.0], "log10_chance_per_collision_if_the_way_in_is_free": {"rev-vdW-DF2": [0.0, 0.0, 0.0], "r²SCAN+rVV10": [0.0, 0.0, 0.0], "optB88-vdW": [0.0, 0.0, 0.0], "RPBE": [-5.1, -4.7, -4.4], "range": [5.1, 4.7, 4.4], "range_without_RPBE": [0.0, 0.0, 0.0]}}}, "in_rev-vdW-DF2": {"apart": {"CH3OH*": "O to 1 Ru", "CH3O*": "O to 2 Ru", "H*": "H to 2 Ru"}, "along_the_path": {"before": {"eV_against_the_top_on_the_structures_mesh": -0.44, "parting_O5–H6_Å": 1.0, "bonded": "O to 1 Ru"}, "top": {"eV_against_the_top_on_the_structures_mesh": 0.0, "parting_O5–H6_Å": 1.32, "bonded": "O to 2 Ru"}, "after": {"eV_against_the_top_on_the_structures_mesh": -1.04, "parting_O5–H6_Å": 2.93, "bonded": "O to 2 Ru; H to 3 Ru"}}, "at_the_top": {"bonds_to_the_slab_Å": {"O5–Ru(s)": [2.19, 2.27]}, "own_bonds_Å": {"C1–H2": 1.1, "C1–H3": 1.1, "C1–H4": 1.1, "C1–O5": 1.44}, "bader_charge_e": -0.32, "bader_charges_e": {"C1": 0.46, "H2": 0.03, "H3": 0.02, "H4": 0.02, "O5": -1.03, "H6": 0.19}, "work_function_eV": {"the_layer_alone": 4.01, "with_it": 3.83}, "wavenumbers_cm-1": "1264i 82 105 110 216 260 295 501 898 959 1123 1130 1393 1426 1433 2921 2995 3009", "to_the_nearest_spectators_Å": ["H4–H(l) 2.89", "C1–H(l) 2.94"], "structure_Å": "C1 0.00 0.00 2.31; H2 -0.09 -1.09 2.43; H3 0.77 0.39 3.00; H4 -0.97 0.47 2.53; O5 0.37 0.30 0.96; H6 -0.47 -0.15 0.05; Ru(s) 0.89 2.21 -0.14; Ru(s) 2.19 -0.15 -0.17; H(l) -3.73 1.33 2.36; H(l) 0.56 2.88 2.16"}}, "notes": ["Some of the clean face's values are from a cell of another width."], "doubts": ["The barrier to getting through the layer from the gas has no estimate here, and may be what limits this step."], "run_times": ["a search for a fragment's layers with the learned potential PET-MAD (190 atoms): 2,740 s on 16 vCPUs (AMD EPYC).", "anneals by molecular dynamics, and relaxations with a learned potential, and not DFT (136 atoms): 121 s on one shared H100.", "relaxations with a learned potential, and not DFT (136 atoms): 2 s on one shared H100.", "rev-vdW-DF2 relaxation of a slab in our DFT code, 4 runs (136 atoms): 371 to 714 s each on 16 vCPUs (AMD EPYC).", "rev-vdW-DF2 single point on a slab in our DFT code, with a search for lower electronic states, 3 runs (136 to 142 atoms): 202 to 995 s each on 16 vCPUs (AMD EPYC, Intel Xeon).", "a search for a fragment's poses with the learned potential PET-MAD (106 atoms): 294 s on 16 vCPUs (Intel Xeon).", "a search for a step's saddles with the learned potential PET-MAD, 2 runs (106 to 142 atoms): 1,421 to 1,736 s each on 16 vCPUs (AMD EPYC, Intel Xeon).", "a search for a fragment's poses among spectators with the learned potential PET-MAD (142 atoms): 829 s on 16 vCPUs (Intel Xeon).", "rev-vdW-DF2 search for a saddle and its ends in our DFT code, with the learned potential PET-MAD choosing the steps (142 atoms): 3,432 s on 16 vCPUs (Intel Xeon).", "r²SCAN+rVV10 single point on a slab in our DFT code, with a search for lower electronic states, 2 runs (136 to 142 atoms): 388 to 408 s each on 16 vCPUs (AMD EPYC).", "optB88-vdW single point on a slab in our DFT code, with a search for lower electronic states, 2 runs (136 to 142 atoms): 75 to 88 s each on 16 vCPUs (AMD EPYC).", "RPBE single point on a slab in our DFT code, with a search for lower electronic states, 2 runs (136 to 142 atoms): 62 to 82 s each on 16 vCPUs (AMD EPYC).", "rev-vdW-DF2 force constants of an adsorbate by finite differences in our DFT code (142 atoms): 3,132 s on 16 vCPUs (Intel Xeon)."]}